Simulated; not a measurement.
{"formula": "ZrTi2O6", "space_group": "Cm", "property": "band gap", "method": {"name": "HSE06, without phonons or spin–orbit coupling, but for the values that name the coupling", "program": "dft"}, "values": {"band_gap_eV": 4.68, "gap_type": "direct", "valence_top_at": "Γ", "conduction_bottom_at": "Γ", "least_direct_gap_eV": 4.68, "band_gap_with_spin_orbit_eV": 4.68}, "structure": {"cell": {"a": 9.819, "b": 3.653, "c": 6.625, "beta": 118.86}, "sites": [["Zr", "2a", 0, 0, 0], ["Ti", "2a", 0.1547, 0, 0.6007], ["Ti", "2a", 0.7991, 0, 0.3573], ["O", "2a", 0.2382, 0, 0.3471], ["O", "2a", 0.3344, 0, 0.8723], ["O", "2a", 0.6215, 0, 0.0568], ["O", "2a", 0.6812, 0, 0.5496], ["O", "2a", 0.9464, 0, 0.2632], ["O", "2a", 0.9913, 0, 0.6725]], "relaxed_in": "r²SCAN", "starting_structure": "a calculated one from the Alexandria database"}, "ground_state": {"method": "r²SCAN", "program": "dft", "energy_above_hull_meV_per_atom": 45, "band_gap_eV": 3.44, "magnetic_order": "none"}, "notes_on_the_results": {"notes": ["Spin–orbit coupling doesn't change the gap in r²SCAN on this structure, and so is taken not to change HSE06's.", "The remaining notes are on the crystal's structure and ground state.", "Another structure of this formula, one from the Materials Project in space group P1, lies 12 meV per atom below the crystal."], "on_the_method": {"known_error": "In our tests on 35 oxides of early transition metals to which it gave over 4 eV, HSE06's gap was always wider than the measured one, mostly an edge of absorption, by 1.0 eV on average."}}, "run_times": {"this_property": ["HSE06 single point with band energies (9 atoms, 60 k-points, bands at 3 k-points): 15 s on 16 vCPUs (AMD EPYC).", "r²SCAN+SOC single point with band energies (9 atoms, 108 k-points, with a search for the band edges over many further k-points): 18 s on 16 vCPUs (AMD EPYC).", "Together these used 8.8 vCPU-minutes.", "Of these, the runs added for a study of the band edges with spin–orbit coupling (methods run: r²SCAN+SOC) used 4.8 vCPU-minutes.", "A calculation may also rest on runs that weren't added for it."]}}